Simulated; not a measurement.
{"reaction": "Cu(hfac)2(NHMe2) → Cu(hfac)2 + HNMe2", "what": "Loss of NHMe2 from (dimethylamine)bis(hexafluoroacetylacetonato)copper as a neutral molecule, in the gas", "ligands": {"hfac": "hexafluoroacetylacetonato", "NHMe2": "dimethylamine"}, "about": "Each species is calculated as one uncharged molecule in vacuum, in its lowest form found, whatever its form in a real solid, liquid or vapour. Molecules are chosen to fill series, and some have never been made.", "series": ["Loss of L from Cu(hfac)2L as a neutral molecule, in the gas"], "method": {"program": "The DFT code, in Gaussian basis sets, with all electrons and scalar relativity (X2C).", "structures": "Shapes, conformers and spins were searched with the learned potential OrbMol-v2. The lowest few of each spin were then relaxed in PBE0-D3(BJ), which also gave the harmonic vibrations. That used x2c-TZVPPall on C and H, and the energies' basis on other atoms.", "energies": "Single points on those structures, each with a search for lower electronic states, in x2c-TZVPPall (quadruple zeta from K on) with added diffuse functions, and with no counterpoise correction. Open shells are unrestricted, and so is a singlet where that lowers it. Each species has the spin that is lowest in ωB97M-V, which is the main method. ωB97M(2) is a double hybrid. Its second-order term can fail badly for a partly filled d shell, above all in the first row.", "thermal_terms": "An ideal gas at 1 bar, of rigid rotors with PBE0-D3(BJ)'s unscaled harmonic vibrations. The entropy of modes under about 100 cm⁻¹ is damped by Grimme's formula. Only one conformer counts, so entropies and free energies of floppy molecules are rough. All the methods share these terms, and the spin–orbit shift.", "charges_and_bond_orders": "Intrinsic charges and spin populations come from the DFT code's own form of intrinsic atomic orbitals, and bond orders are Wiberg–Mayer indices in similar orbitals.", "spin_orbit_coupling": "Only degenerate radicals' first-order lowering is counted, from their PBE0 orbitals, or for a free atom from the DFT code's built-in PBE atom."}, "check_against_measurements": "On 25 measured binding enthalpies of neutral ligands (mostly CO on transition metals, and amines and ethers on group 13), ωB97M-V is off by a mean of 13 kJ/mol (12%), and misses the marks that were set beforehand. Its changes between like molecules are 52% off, and 23 of the 27 clear ones have the right sign. The other methods' mean errors are PBE0-D3(BJ) 14% (a miss), r²SCAN-D4 17% (a miss), ωB97M(2) 27% (a miss), CCSD(T) 9.9% on 18. CCSD(T)'s leaves out 2 cases with a free Cu atom or opposed spins, withheld by a rule made after this check showed that such values can be far off.", "check_of_the_search": "Of 139 random reactions that were searched again, with 2.5 times the effort and other random starts, 0 of 263 species and 2 of 32 saddles came out over 4 kJ/mol lower. The largest fall in a barrier was 41 kJ/mol (13%). The reaction enthalpies moved by a mean of 0.1 kJ/mol (0.04%). That leaves out 1 whose repeat hadn't ended.", "products_less_reactants": {"enthalpy_at_298_K_kJ_per_mol": {"ωB97M-V": 85.4, "PBE0-D3(BJ)": 78.4, "r²SCAN-D4": 80.4, "ωB97M(2)": 87.1}, "agreement": "The 4 values agree on its sign. They span 9 kJ/mol, or 10% of ωB97M-V's.", "its_parts_kJ_per_mol": {"ωB97M-V electronic energy": 93.8, "spin–orbit shift": 0.0, "PBE0-D3(BJ) zero-point energy": -7.6, "heating to 298 K": -0.8}, "PBE0-D3(BJ)_entropy_at_298_K_J_per_mol_K": 158, "ωB97M-V_Gibbs_energy_at_1_bar_kJ_per_mol": {"298 K": 38, "500 K": 5, "700 K": -29}, "D3(BJ)_dispersion's_part_of_PBE0's_value_kJ_per_mol": 25.0}, "the_broken_bond_in_PBE0-D3(BJ)": {"ligand": "NHMe2", "distances_Å": {"Cu–N": 2.018}, "bond_order": 0.31, "relaxed_force_constant_N_per_m": 121, "ligand's_intrinsic_charge_e": 0.18, "ligand's_Bader_charge_e": 0.2, "electronic_energy_to_part_the_unrelaxed_fragments_kJ_per_mol": 167, "their_relaxation_afterwards_kJ_per_mol": {"the rest": -77, "the ligand": -3}}, "ceilings_on_the_rate": {"method": "A rough ceiling, as no path was searched: the equilibrium constant, times the rate at which the two products would rejoin if every collision of hard spheres 5 Å across did so, and at most kT/h. A barrier to rejoining, a change of spin or the need to line up makes the real rate lower, perhaps by powers of ten. It's the forward rate alone, in the high-pressure limit, so a small molecule at a reactor's pressure can be far slower, and a surface far faster. The rates aren't checked against measurements, and an error of 10 kJ/mol changes one 8-fold at 300 °C. The methods share their entropies, whose error can be tenfold too, and isn't in the spread.", "200 °C": {"log10_of_the_rate_per_s": {"ωB97M-V": 8.8, "PBE0-D3(BJ)": 9.6, "r²SCAN-D4": 9.3, "ωB97M(2)": 8.6}, "spread_across_methods_in_powers_of_ten": 1.0, "in_ωB97M-V": {"set_by": "the products' parting", "ΔH_kJ_per_mol": 83, "log10_of_the_prefactor_of_exp(−ΔH/RT)_per_s": 17.9}}, "300 °C": {"log10_of_the_rate_per_s": {"ωB97M-V": 10.4, "PBE0-D3(BJ)": 11.1, "r²SCAN-D4": 10.9, "ωB97M(2)": 10.3}, "spread_across_methods_in_powers_of_ten": 0.8, "in_ωB97M-V": {"set_by": "the products' parting", "ΔH_kJ_per_mol": 81, "log10_of_the_prefactor_of_exp(−ΔH/RT)_per_s": 17.8}}, "400 °C": {"log10_of_the_rate_per_s": {"ωB97M-V": 11.6, "PBE0-D3(BJ)": 12.1, "r²SCAN-D4": 12.0, "ωB97M(2)": 11.4}, "spread_across_methods_in_powers_of_ten": 0.7, "in_ωB97M-V": {"set_by": "the products' parting", "ΔH_kJ_per_mol": 80, "log10_of_the_prefactor_of_exp(−ΔH/RT)_per_s": 17.8}}}, "species": [{"species": "Cu(hfac)2(NHMe2)", "name": "(dimethylamine)bis(hexafluoroacetylacetonato)copper", "formula": "C12H9CuF12NO4", "spin": "doublet", "⟨S²⟩_in_ωB97M-V": 0.752, "starts_relaxed": {"by the learned potential": 48, "by DFT, until clearly higher": 3}, "in_PBE0-D3(BJ)": {"bonds_to_the_centre": [{"ligand": "hfac", "count": 1, "binds": "by 2 of its 2 possible donor atoms", "distances_Å": {"Cu–O": [1.94, 2.187]}, "sum_of_those_bonds'_orders": 0.37, "ligand's_intrinsic_charge_e": -0.78}, {"ligand": "hfac", "count": 1, "binds": "by 2 of its 2 possible donor atoms", "distances_Å": {"Cu–O": [1.941, 1.955]}, "sum_of_those_bonds'_orders": 0.51, "ligand's_intrinsic_charge_e": -0.69}, {"ligand": "NHMe2", "count": 1, "distances_Å": {"Cu–N": 2.018}, "bond_order": 0.31, "relaxed_force_constant_N_per_m": 121, "ligand's_intrinsic_charge_e": 0.18}], "angles_degrees": {"N–Cu–O": [86, 91, 101, 169], "O–Cu–O": [90, 91, 92, 100, 170]}, "centre's_charge_e": {"intrinsic": 1.29, "Bader": 1.26}, "centre's_intrinsic_spin_population": 0.7, "dipole_moment_D": 5.48, "highest_filled_level_eV": -7.48, "orbital_gap_eV": 4.55, "zero_point_energy_kJ_per_mol": 606.9, "entropy_at_298_K_J_per_mol_K": 828, "strongest_harmonic_infrared_bands_[cm⁻¹,km/mol]": [[1191, 691], [1240, 1004], [1282, 440], [1594, 530], [1709, 560]], "atoms_Å": "Cu 0.000 0.000 0.000; F 0.105 4.427 0.788; C -1.090 4.046 0.341; F -1.533 4.985 -0.494; F -1.925 4.008 1.387; C -1.006 2.652 -0.301; O -0.550 1.793 0.496; C -1.451 2.504 -1.602; C -1.513 1.261 -2.259; C -2.080 1.239 -3.695; F -1.189 0.703 -4.529; F -3.185 0.489 -3.733; F -2.395 2.450 -4.158; O -1.188 0.148 -1.830; H -1.791 3.381 -2.127; F 2.197 -4.100 0.248; C 1.880 -3.651 -0.969; F 0.766 -4.270 -1.358; F 2.858 -4.001 -1.802; C 1.655 -2.132 -0.920; O 0.691 -1.805 -0.184; C 2.506 -1.306 -1.634; C 2.393 0.083 -1.554; C 3.412 0.952 -2.313; F 2.777 1.784 -3.135; F 4.264 0.226 -3.038; F 4.121 1.678 -1.450; O 1.557 0.749 -0.914; H 3.287 -1.740 -2.234; C -1.051 -0.460 2.654; N -1.360 -0.795 1.262; C -2.741 -0.458 0.912; H -0.049 -0.809 2.902; H -1.087 0.622 2.773; H -1.768 -0.919 3.341; H -1.219 -1.790 1.125; H -2.938 -0.752 -0.118; H -2.875 0.619 0.999; H -3.448 -0.957 1.580"}}, {"species": "Cu(hfac)2", "name": "bis(hexafluoroacetylacetonato)copper", "formula": "C10H2CuF12O4", "spin": "doublet", "⟨S²⟩_in_ωB97M-V": 0.752, "starts_relaxed": {"by the learned potential": 32, "by DFT, until clearly higher": 3}, "in_PBE0-D3(BJ)": {"bonds_to_the_centre": [{"ligand": "hfac", "count": 2, "binds": "by 2 of its 2 possible donor atoms", "distances_Å": {"Cu–O": [1.911, 1.911]}, "sum_of_those_bonds'_orders": 0.57, "ligand's_intrinsic_charge_e": -0.65}], "angles_degrees": {"O–Cu–O": [88, 92, 180]}, "centre's_charge_e": {"intrinsic": 1.3, "Bader": 1.28}, "centre's_intrinsic_spin_population": 0.69, "dipole_moment_D": 0.0, "highest_filled_level_eV": -8.12, "orbital_gap_eV": 4.75, "zero_point_energy_kJ_per_mol": 356.3, "entropy_at_298_K_J_per_mol_K": 715, "strongest_harmonic_infrared_bands_[cm⁻¹,km/mol]": [[1210, 984], [1241, 1064], [1278, 992], [1544, 457], [1695, 914]], "atoms_Å": "Cu 0.000 0.000 0.000; F -4.083 0.691 1.952; C -4.118 0.530 0.632; F -5.036 1.362 0.139; F -4.506 -0.715 0.370; C -2.723 0.782 0.035; O -1.848 0.007 0.487; C -2.563 1.794 -0.903; C -1.314 2.043 -1.458; C -1.168 3.169 -2.495; F -0.293 4.074 -2.063; F -0.723 2.670 -3.646; F -2.323 3.790 -2.732; O -0.235 1.451 -1.221; H -3.410 2.387 -1.202; F 0.293 -4.092 2.025; C 1.162 -3.189 2.472; F 2.317 -3.809 2.710; F 0.708 -2.704 3.625; C 1.311 -2.052 1.448; O 0.232 -1.460 1.210; C 2.563 -1.794 0.903; C 2.726 -0.773 -0.025; C 4.124 -0.511 -0.609; F 5.040 -1.346 -0.119; F 4.507 0.732 -0.328; F 4.098 -0.655 -1.931; O 1.851 0.003 -0.475; H 3.410 -2.388 1.201"}}, {"species": "HNMe2", "name": "dimethylamine", "formula": "C2H7N", "smiles": "CNC", "spin": "singlet"}], "run_times": ["search over shapes, conformers and spins, with the learned potential OrbMol-v2, 3 runs (10 to 39 atoms): 16 to 249 s each on 4 vCPUs (AMD EPYC, Intel Xeon).", "PBE0-D3(BJ) relaxations and vibrations, in the DFT code (39 atoms): 1,713 s on 32 vCPUs (AMD EPYC).", "single points in four functionals, with PBE0's charges and bond orders, in the DFT code (39 atoms): 577 s on 32 vCPUs (AMD EPYC).", "PBE0-D3(BJ) relaxations and vibrations, in the DFT code (29 atoms): 4,206 s on 16 vCPUs (AMD EPYC).", "single points in four functionals, with PBE0's charges and bond orders, in the DFT code (29 atoms): 487 s on 16 vCPUs (AMD EPYC).", "PBE0-D3(BJ) relaxations and vibrations, in the DFT code (10 atoms): 17 s on 4 vCPUs (AMD EPYC).", "single points in four functionals, with PBE0's charges and bond orders, in the DFT code (10 atoms): 28 s on 4 vCPUs (AMD EPYC).", "PBE0-D3(BJ) single points of the two unrelaxed fragments, in the DFT code (29 atoms): 61 s on 16 vCPUs (AMD EPYC)."]}